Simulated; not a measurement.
{"formula": "NbPo2", "space_group": "R3m", "property": "electric field gradients and quadrupole couplings", "method": {"name": "r²SCAN+rVV10", "program": "dft", "known_error": "In our tests on 74 crystals, none a known magnet or with a U, 83 quadrupole couplings lay typically 10% from the measured ones, but small ones can be far off, and in four salts with nearly degenerate d orbitals Fe's Mössbauer splittings were mostly 1.6 to 3 times too large."}, "notes": ["The gradients are for atoms at rest. Vzz is the tensor's principal value of largest size. A coupling is the size of eQVzz/h, for the isotope's tabulated quadrupole moment Q (Stone, IAEA, INDC(NDS)-0833, 2021). A site's number counts its element's sites in the structure's order.", "Spin–orbit coupling is left out, which can move the gradients at and beside Po. In our tests it moved some heavy elements' by next to nothing, and Bi's in Bi₂Se₃ by over half.", "We haven't compared a gradient at Po1 and Po2 with measurement, so the known error doesn't cover it.", "The gradients are those of the magnetic state, whose order, uneven filling of the orbitals or slight distortion can give a site a gradient or an asymmetry that the structure's symmetry forbids. Where it makes a site's atoms differ, the largest is given. An NQR line leaves out the hyperfine field of that order, which would split it.", "The remaining notes are on the crystal's structure and ground state.", "Nearly all the compounds of Po from which the hull is built are copies of like elements' compounds, so a missing competing phase is likelier than usual.", "r²SCAN+rVV10 can give a metal moments that are too large, or that the real one lacks, and can choose the wrong order."], "caution": "The crystal's structure or ground state is in some doubt; see the notes after the results.", "structure": {"cell": {"a": 3.807, "c": 21.643}, "sites": [["Nb", "3a", 0, 0, 0], ["Po", "3a", 0, 0, 0.2458], ["Po", "3a", 0, 0, 0.4212]], "relaxed_in": "r²SCAN+rVV10", "starting_structure": "a guess, made by putting other elements into another crystal's structure, with its cell estimated from like compounds, by learned potentials and a fit to DFT's volumes"}, "values": {"sites": {"Nb": {"Vzz_1e21_V_per_m2": -7.64, "asymmetry": 0.0, "Vzz_axis": "along c", "isotope": "93Nb", "quadrupole_coupling_size_MHz": 59.1, "highest_NQR_line_MHz": 9.85}, "Po1": {"Vzz_1e21_V_per_m2": -19.1, "asymmetry": 0.0}, "Po2": {"Vzz_1e21_V_per_m2": -17.9, "asymmetry": 0.0}}}, "ground_state": {"method": "r²SCAN+rVV10", "program": "dft", "energy_above_hull_meV_per_atom": 20, "magnetic_order": "ferromagnetic", "kind_of_order_is_decided_in_this_method": false}, "notes_on_the_results": {"notes": ["By Löwdin's projections, Nb's d orbitals hold 4.27 electrons, and dxy + dx²−y² − (dxz + dyz)/2 − dz² is −0.11, with z along the axis of Vzz. These counts move charge from anions to cations, so they compare only between sites with like neighbours, and to about 0.03 electron. A positive imbalance makes Vzz more positive, but uneven p orbitals, which aren't counted, often outweigh it.", "At Po1 and Po2, a coarser mesh of k-points may change the gradient by up to a quarter, or by 0.04 × 10²¹ V/m² where it is small.", "The remaining notes are on the crystal's structure and ground state.", "The crystal lies 20 meV per atom above another structure of this formula, one built by analogy with a form of NbTe₂, in space group C2/m.", "The magnetic order is undecided, since the lowest states are too close to rank with confidence.", "Spin–orbit coupling takes the ground state's density of states at the Fermi level from 0.22 to 0.44 per eV per atom."]}, "run_times": {"this_property": ["r²SCAN+rVV10 single point with electric field gradients, 2 runs (3 atoms, spin-polarised): 39 s (4,624 k-points) and 2.9 min (13,500 k-points) on 16 vCPUs.", "r²SCAN+rVV10 single point (3 atoms, 3,136 k-points, spin-polarised): 64 s on 16 vCPUs (Intel Xeon).", "Together these used 73 vCPU-minutes."]}}